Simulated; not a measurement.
{"formula": "YRh", "space_group": "Pm-3m", "property": "relaxed structure and ground state", "method": {"name": "vdW-DF2", "program": "VASP 6.6.1", "in_general": "The crystal is relaxed with density functional theory in VASP, a plane-wave PAW code, using vdW-DF2, a nonlocal van der Waals functional, with spin. DFT starts from a learned potential's guess (PET-MAD or PET-OMat) where that lies near the starting structure, and from the starting structure too where the guess goes far. A few collinear magnetic orders are tried wherever a moment survives, and the relaxation keeps the starting symmetry unless such an order lowers it. All this is at 0 K, for perfectly ordered crystals, without zero-point energy, spin–orbit coupling or a Hubbard U. VASP gives the energies, forces and stresses, and our own optimiser moves the atoms and the cell, with the stress corrected for the finite cutoff."}, "values": {"volume_Å3_per_atom": 21.67, "density_g_per_cm3": 7.35, "formation_energy_eV_per_atom": -0.991, "band_gap_eV": 0.0, "magnetic_order": "none"}, "structure": {"cell": {"a": 3.513}, "sites": [["Y", "1a", 0, 0, 0], ["Rh", "1b", 0.5, 0.5, 0.5]], "relaxed_in": "vdW-DF2", "starting_structure": "a measured one from the Crystallography Open Database", "before_relaxation": {"space_group": "Pm-3m", "cell": {"a": 3.407}, "sites": [["Y", "1a", 0, 0, 0], ["Rh", "1b", 0.5, 0.5, 0.5]]}}, "measured": ["Measured at an unlisted temperature: a = 3.407 Å (Dwight et al., Acta Crystallographica 18, 835, 1965; COD 2310893). The relaxed volume is 9.6% larger."], "notes_on_the_results": {"notes": ["Relaxed YRh: space group Pm-3m, 2 atoms in the primitive cell, 21.67 Å³ per atom, 7.35 g/cm³", "Neighbours: Y has 8 Rh at 3.04 Å and 6 Y at 3.51 Å. Rh has 8 Y at 3.04 Å and 6 Rh at 3.51 Å.", "Formation energy: −0.991 eV per atom, from hcp Y (space group P6_3/mmc) and fcc Rh (space group Fm-3m).", "Magnetism: no moments. No lower state came from starting with parallel spins.", "Band gap (vdW-DF2): none, so it is a metal. The density of states at the Fermi level, averaged over about 0.1 eV, is 0.56 per eV per atom."]}, "run_times": {"this_calculation": ["VASP, vdW-DF2 single point, 3 runs (2 atoms, light settings): from 15 s (11×11×11 k-mesh) to 28 s (11×11×11 k-mesh, spin-polarised) on 16 vCPUs, summing to 66 s.", "The learned potential PET-OMat, finite-difference Hessian to precondition DFT's relaxation, 2 runs (2 atoms): 9 to 10 s each on 4 vCPUs (Intel Xeon).", "VASP, vdW-DF2 relaxation, 2 runs (2 atoms, 3 steps): 47 s (1,024 k-points) and 84 s (2,916 k-points) on 16 vCPUs.", "VASP, vdW-DF2 single point with band energies (2 atoms, 11×11×11 k-mesh, bands at 118 k-points): 38 s on 16 vCPUs (AMD EPYC).", "Together these used 64 vCPU-minutes."]}}